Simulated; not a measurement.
{"formula": "BaCrOsO6", "space_group": "P312", "property": "band gap", "method": {"name": "HSE06, without phonons or spin–orbit coupling", "program": "dft", "known_error": "In our tests on 44 magnetic insulators of 3d metals, HSE06 missed the measured gap, mostly an edge of absorption, by 0.7 eV on average, and was usually too wide."}, "notes": ["Whether the gap is direct is judged in the zone of the magnetic cell, which is twice as large as the crystal's primitive cell and folds its bands.", "HSE06 with spin–orbit coupling isn't set up here for magnets.", "Spin–orbit coupling, which is left out, may change this gap.", "The remaining notes are on the crystal's structure and ground state.", "The magnetic orders were compared without spin–orbit coupling, which is strong on Os, and can change which is lowest.", "r²SCAN can choose the wrong magnetic order, or give one to a crystal that really has none."], "caution": "Some of these results are doubtful; see the notes after them.", "values": {"band_gap_eV": 1.02, "gap_type": "indirect", "least_direct_gap_eV": 1.31, "band_gap_with_spin_orbit_eV": null}, "structure": {"cell": {"a": 5.161, "c": 5.648}, "sites": [["Ba", "1a", 0, 0, 0], ["Cr", "1d", "1/3", "2/3", 0.5], ["Os", "1f", "2/3", "1/3", 0.5], ["O", "6l", 0.3999, 0.0042, 0.6909]], "relaxed_in": "r²SCAN", "starting_structure": "a calculated one from the Alexandria database"}, "ground_state": {"method": "r²SCAN", "program": "dft", "energy_above_hull_meV_per_atom": 76, "band_gap_eV": 0.16, "band_gap_with_spin_orbit_eV": 0.0, "magnetic_order": "antiferromagnetic"}, "notes_on_the_results": {"notes": ["HSE06 can hold up moments and open a false gap in a compound of a 4d or 5d metal that is really a metal, as many ruthenates and molybdates are."]}, "run_times": {"this_property": ["HSE06 single point with band energies (18 atoms, 32 k-points, bands at 3 k-points, spin-polarised): 3.4 min on 16 vCPUs (Intel Xeon)."]}}